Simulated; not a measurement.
{"formula": "IrPd3In4", "space_group": "P4/mmm", "property": "relaxed structure and formation energy", "method": {"name": "r²SCAN", "program": "dft", "known_error": "On alloys and other crystals with few anions or none in our tests, it missed measured formation enthalpies by 0.05 eV per atom and volumes by 1.5% on average. Its competing phases and elements may have used any of our builds. Put on one zero, their energies agreed within 0.13 meV per atom in nine of ten, but about one magnetic run in fifty ended in another state."}, "notes": ["A learned potential took the relaxation's first steps, and DFT finished it. No distortion of lower symmetry was looked for, except any that an order of spins or orbitals brings, so the crystal may be unstable against one.", "The values with spin–orbit coupling rest on a further run, with no atom moved. All the others leave it out.", "The hull is built from a list of measured and predicted phases of these elements, in the same method. Most of those were relaxed by a learned potential and then loosely by DFT, which in a few left the potential's cell as it was.", "In our tests the cohesive energies of 22 transition metals missed by 0.4 eV per atom on average, and a compound carries its elements' errors in proportion.", "The states at the Fermi level are averaged over about 0.1 eV.", "A label such as Pd1 counts that element's sites, in the structure's order.", "The formation energy is relative to fcc Ir, fcc Pd (ferromagnetic in r²SCAN, unlike the real metal; the moments lower that metal by about 10 meV per Pd atom) and tetragonal In.", "Our list of phases has no other structure of this formula, so none was compared."], "structure": {"cell": {"a": 3.152, "c": 13.882}, "sites": [["Ir", "1a", 0, 0, 0], ["Pd", "1b", 0, 0, 0.5], ["Pd", "2g", 0, 0, 0.2499], ["In", "2h", 0.5, 0.5, 0.1238], ["In", "2h", 0.5, 0.5, 0.3755]], "relaxed_in": "r²SCAN", "before_relaxation": {"source": "a calculated one from the Alexandria database", "space_group": "P4/mmm", "cell": {"a": 3.201, "c": 13.865}, "sites": [["Ir", "1a", 0, 0, 0], ["Pd", "1b", 0, 0, 0.5], ["Pd", "2g", 0, 0, 0.2491], ["In", "2h", 0.5, 0.5, 0.1236], ["In", "2h", 0.5, 0.5, 0.3749]]}}, "values": {"formation_energy_eV_per_atom": -0.456, "energy_above_hull_meV_per_atom": 34, "cohesive_energy_eV_per_atom": 4.08, "band_gap_eV": 0.0, "states_at_fermi_level_per_eV_per_atom": 0.28, "unenhanced_sommerfeld_coefficient_mJ_per_K2_per_mol_of_atoms": 0.66, "density_g_per_cm3": 11.69, "volume_Å3_per_atom": 17.24, "magnetic_order": "none", "formation_energy_with_spin_orbit_eV_per_atom": -0.447, "band_gap_with_spin_orbit_eV": 0.0, "states_at_fermi_level_with_spin_orbit_per_eV_per_atom": 0.29, "dimensions_of_bonding": 3, "is_polar": false, "nearest_neighbours_Å": {"Ir–In": 2.81, "Pd–In": 2.82}, "neighbours": {"Ir": "8 In at 2.81 Å and 4 Ir at 3.15 Å", "Pd1": "8 In at 2.82 Å and 4 Pd at 3.15 Å", "Pd2": "8 In at 2.83 Å and 4 Pd at 3.15 Å", "In1": "4 Ir at 2.81 Å, 4 Pd at 2.83 Å and 4 In at 3.15 Å", "In2": "8 Pd (4 at 2.82 and 4 at 2.83 Å) and 4 In at 3.15 Å"}, "shortest_distances_of_other_pairs_Å": {"Ir–Pd": 3.47}, "lowest_mixture_of_other_formulas": [{"formula": "Pd2In3", "space_group": "P-3m1", "share_of_atoms": 0.744, "formation_energy_eV_per_atom": -0.556, "structure_is_from": "the Materials Project"}, {"formula": "Pd13In9", "space_group": "P-3m1", "share_of_atoms": 0.131, "formation_energy_eV_per_atom": -0.588, "structure_is_by_analogy": true}, {"formula": "Ir", "share_of_atoms": 0.125}], "energy_above_that_mixture_meV_per_atom": 34}, "notes_on_the_results": {"notes": ["No lower state came from starting with parallel or opposed spins."]}, "run_times": {"relaxation_and_ground_state": ["The learned potential PET-MAD, first guess at the structure, which DFT may not use (8 atoms): 12 s on 4 vCPUs (AMD EPYC).", "r²SCAN single point, 9 runs: from 9 s (8 atoms, 64 k-points, spin-polarised) to 23 s (16 atoms, 128 k-points, spin-polarised, light settings) on 4 vCPUs (AMD EPYC), summing to 2.3 min.", "r²SCAN single point (16 atoms, 128 k-points, spin-polarised, light settings): 10 s on 16 vCPUs (AMD EPYC).", "r²SCAN relaxation (8 atoms, 288 k-points, 6 steps): 17 s on 4 vCPUs (AMD EPYC).", "r²SCAN single point with band energies (8 atoms, 324 k-points, bands at 169 k-points): 17 s on 4 vCPUs (AMD EPYC).", "r²SCAN single point with density of states (8 atoms, 243 k-points, 1,944-point k-mesh for the density of states): 15 s on 4 vCPUs (AMD EPYC).", "r²SCAN+SOC single point with density of states (8 atoms, 243 k-points, 1,944-point k-mesh for the density of states): 23 s on 16 vCPUs (AMD EPYC).", "Together these used 22 vCPU-minutes."]}}